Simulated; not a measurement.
{"material": "amorphous SmYO₃ on 4H-SiC", "family": "amorphous insulators on GaN and silicon carbide", "design": {"channel": "4H-SiC", "host": "Y", "guest": "Sm", "share": 0.5, "nitrogen": 0}, "what": "one periodic stack of partly crystallised SmYO₃ and 4H-SiC(0001), with two interfaces", "formula": "Sm18Y18C120H24O66Si120", "method": "Quenched from the melt with the learned potential PET-MAD, and partly relaxed in r²SCAN (our DFT code) with the channel's inner planes held. The barriers use this stack's line-up, HSE06 edges for the channel, and dielectric-dependent PBE0 edges for the vibrating glass. The channel is two mirrored halves, whose backs are capped with hydrogen and face each other across a gap.", "check_against_measurements": {"summary": "Barriers for holes were compared with 18 photoemission values from three groups, mostly of simple oxides on GaN. A change of insulator within one group's values was 0.63 eV off, against 1.03 eV for predicting no change, but among the metal oxides alone it was hardly better than predicting no change. Barriers for electrons failed the same check (1.6 eV off, no better than no change), and oxynitrides, the interface's own dipole and the other properties are unchecked.", "properties": {"barrier for holes": {"bar": "missed, with an error in a change of 0.63 eV, where 0.5 was allowed and predicting no change gives 1.03", "least_change_taken_as_resolved": "0.65 eV"}}, "failed": {"barrier for electrons": "an error in a change of 1.63 eV, against a bar of 0.50 and 1.60 for predicting no change"}}, "known_limit": "Against 12 measured cases on GaN and SiC, ten of this method's conduction edges were within about 0.8 eV, as often high as low. MgO's was about 3 eV too low, and that of an oxide of Al and Ti 1.5 eV too high. So a change in the barrier for electrons between insulators was no better than predicting none. Where our DFT code holds a lanthanide's 4f shell in the core, it uses pslibrary's PAW files with an added f projector. That projector was set by agreement with VASP, so a repeat in VASP isn't wholly independent.", "caveats": ["The learned potential treated Sm as Y. DFT has Sm with its 4f shell in the core, so the edges leave out any 4f levels.", "By our own rule, a cell is partly crystallised if its cations' strongest Bragg peak is over half a perfect crystal's. Glassy ones have 0.15 to 0.4 of it, and some lie between.", "The hybrid's gaps of these glasses can miss those of real films by about 2 eV either way. Silica's is 9.9 eV against a measured 8.9 (Afanas'ev and Stesmans, 2000), and MgO's barriers on GaN are 2.3 eV for holes and 0.1 for electrons, against a measured 1.2 and 2.8 (Supardan and colleagues, 2019)."], "caution": "Some of these results are doubtful; see the notes after them.", "quench_ps": 13.8, "partly_crystallised": true, "strongest_bragg_peak_of_the_cations": 0.515, "barriers_ev": {"electrons": 0.039, "holes": 2.25}, "r2scan_gap_at_one_k_point_ev": 1.615, "largest_force_left_ev_angstrom": 0.092, "structure_from_learned_potential": {"lattice_angstrom": [[9.228, 5.328, 0.0], [-9.228, 5.328, 0.0], [0.0, 0.0, 45.233]], "sites_fractional": [["Si", 0.999, 0.4961, 0.6054], ["Si", 0.168, 0.8341, 0.606], ["Si", 0.0017, 0.0015, 0.6075], ["Si", 0.1697, 0.3366, 0.6047], ["Si", 0.3336, 0.6739, 0.6065], ["Si", 0.333, 0.1659, 0.6045], ["Si", 0.4982, 0.5061, 0.6069], ["Si", 0.6664, 0.8381, 0.6079], ["Si", 0.5043, 0.0091, 0.6062], ["Si", 0.6675, 0.3374, 0.6057], ["Si", 0.8344, 0.6682, 0.6067], ["Si", 0.8378, 0.1701, 0.6075], ["C", 0.1654, 0.6668, 0.5921], ["C", 0.3341, 0.0004, 0.5915], ["C", 0.1664, 0.1669, 0.592], ["C", 0.3346, 0.5063, 0.592], ["C", 0.5016, 0.8386, 0.5928], ["C", 0.4998, 0.3377, 0.5926], ["C", 0.6674, 0.6703, 0.5935], ["C", 0.8348, 0.0018, 0.5935], ["C", 0.6721, 0.1727, 0.5924], ["C", 0.834, 0.5025, 0.5921], ["C", 0.0006, 0.8352, 0.5927], ["C", 0.0014, 0.3326, 0.5914], ["Si", 0.1665, 0.6666, 0.5503], ["Si", 0.3334, 0.9996, 0.5501], ["Si", 0.1659, 0.1661, 0.5502], ["Si", 0.3337, 0.5015, 0.5503], ["Si", 0.5004, 0.8342, 0.5507], ["Si", 0.5, 0.3344, 0.5504], ["Si", 0.6667, 0.6674, 0.5509], ["Si", 0.8335, 0.0003, 0.551], ["Si", 0.668, 0.1677, 0.5505], ["Si", 0.8334, 0.5005, 0.5503], ["Si", 0.9999, 0.8337, 0.5506], ["Si", 0.9998, 0.3328, 0.55], ["C", 0.1667, 0.5, 0.5364], ["C", 0.3333, 0.8333, 0.5364], ["C", 0.1667, 1.0, 0.5364], ["C", 0.3333, 0.3333, 0.5364], ["C", 0.5, 0.6667, 0.5364], ["C", 0.5, 0.1667, 0.5364], ["C", 0.6667, 0.5, 0.5364], ["C", 0.8333, 0.8333, 0.5364], ["C", 0.6667, 1.0, 0.5364], ["C", 0.8333, 0.3333, 0.5364], ["C", 0.0, 0.6667, 0.5364], ["C", 0.0, 0.1667, 0.5364], ["Si", 0.1667, 0.5, 0.4945], ["Si", 0.3333, 0.8333, 0.4945], ["Si", 0.1667, 1.0, 0.4945], ["Si", 0.3333, 0.3333, 0.4945], ["Si", 0.5, 0.6667, 0.4945], ["Si", 0.5, 0.1667, 0.4945], ["Si", 0.6667, 0.5, 0.4945], ["Si", 0.8333, 0.8333, 0.4945], ["Si", 0.6667, 1.0, 0.4945], ["Si", 0.8333, 0.3333, 0.4945], ["Si", 0.0, 0.6667, 0.4945], ["Si", 0.0, 0.1667, 0.4945], ["C", 0.1667, 0.6667, 0.4806], ["C", 0.3333, 0.0, 0.4806], ["C", 0.1667, 0.1667, 0.4806], ["C", 0.3333, 0.5, 0.4806], ["C", 0.5, 0.8333, 0.4806], ["C", 0.5, 0.3333, 0.4806], ["C", 0.6667, 0.6667, 0.4806], ["C", 0.8333, 0.0, 0.4806], ["C", 0.6667, 0.1667, 0.4806], ["C", 0.8333, 0.5, 0.4806], ["C", 0.0, 0.8333, 0.4806], ["C", 0.0, 0.3333, 0.4806], ["Si", 0.1667, 0.6667, 0.4388], ["Si", 0.3333, 0.0, 0.4388], ["Si", 0.1667, 0.1667, 0.4388], ["Si", 0.3333, 0.5, 0.4388], ["Si", 0.5, 0.8333, 0.4388], ["Si", 0.5, 0.3333, 0.4388], ["Si", 0.6667, 0.6667, 0.4388], ["Si", 0.8333, 0.0, 0.4388], ["Si", 0.6667, 0.1667, 0.4388], ["Si", 0.8333, 0.5, 0.4388], ["Si", 0.0, 0.8333, 0.4388], ["Si", 0.0, 0.3333, 0.4388], ["C", 1.0, 0.5, 0.4251], ["C", 0.1667, 0.8333, 0.4251], ["C", 0.0, 0.0, 0.4251], ["C", 0.1667, 0.3333, 0.4251], ["C", 0.3333, 0.6667, 0.4251], ["C", 0.3333, 0.1667, 0.4251], ["C", 0.5, 0.5, 0.4251], ["C", 0.6667, 0.8333, 0.4251], ["C", 0.5, 1.0, 0.4251], ["C", 0.6667, 0.3333, 0.4251], ["C", 0.8333, 0.6667, 0.4251], ["C", 0.8333, 0.1667, 0.4251], ["Si", 1.0, 0.5, 0.3832], ["Si", 0.1667, 0.8333, 0.3832], ["Si", 0.0, 0.0, 0.3832], ["Si", 0.1667, 0.3333, 0.3832], ["Si", 0.3333, 0.6667, 0.3832], ["Si", 0.3333, 0.1667, 0.3832], ["Si", 0.5, 0.5, 0.3832], ["Si", 0.6667, 0.8333, 0.3832], ["Si", 0.5, 1.0, 0.3832], ["Si", 0.6667, 0.3333, 0.3832], ["Si", 0.8333, 0.6667, 0.3832], ["Si", 0.8333, 0.1667, 0.3832], ["C", 0.1667, 0.6667, 0.3692], ["C", 0.3333, 0.0, 0.3692], ["C", 0.1667, 0.1667, 0.3692], ["C", 0.3333, 0.5, 0.3692], ["C", 0.5, 0.8333, 0.3692], ["C", 0.5, 0.3333, 0.3692], ["C", 0.6667, 0.6667, 0.3692], ["C", 0.8333, 0.0, 0.3692], ["C", 0.6667, 0.1667, 0.3692], ["C", 0.8333, 0.5, 0.3692], ["C", 0.0, 0.8333, 0.3692], ["C", 0.0, 0.3333, 0.3692], ["H", 0.1667, 0.6667, 0.3456], ["H", 0.3333, 0.0, 0.3456], ["H", 0.1667, 0.1667, 0.3456], ["H", 0.3333, 0.5, 0.3456], ["H", 0.5, 0.8333, 0.3456], ["H", 0.5, 0.3333, 0.3456], ["H", 0.6667, 0.6667, 0.3456], ["H", 0.8333, 0.0, 0.3456], ["H", 0.6667, 0.1667, 0.3456], ["H", 0.8333, 0.5, 0.3456], ["H", 0.0, 0.8333, 0.3456], ["H", 0.0, 0.3333, 0.3456], ["Si", 0.9984, 0.5071, 0.9998], ["Si", 0.1669, 0.8409, 0.9999], ["Si", 0.9966, 0.9978, 0.9995], ["Si", 0.159, 0.3296, 0.9983], ["Si", 0.3282, 0.6638, 0.9976], ["Si", 0.3366, 0.1682, 0.9999], ["Si", 0.4957, 0.4945, 0.9974], ["Si", 0.6635, 0.8298, 0.0088], ["Si", 0.4969, 0.9988, 0.9993], ["Si", 0.6698, 0.3324, 0.9992], ["Si", 0.8335, 0.6671, 0.9994], ["Si", 0.8212, 0.1573, 0.0004], ["C", 0.1679, 0.671, 0.0132], ["C", 0.3338, 0.0016, 0.0144], ["C", 0.1648, 0.1661, 0.0129], ["C", 0.3294, 0.4975, 0.0119], ["C", 0.4956, 0.8295, 0.0134], ["C", 0.5023, 0.3351, 0.0133], ["C", 0.6623, 0.6617, 0.0133], ["C", 0.8312, 0.9972, 0.0149], ["C", 0.6617, 0.1634, 0.0146], ["C", 0.8319, 0.5013, 0.0141], ["C", 0.9979, 0.8338, 0.0141], ["C", 0.9927, 0.3313, 0.0123], ["Si", 0.1669, 0.6673, 0.0552], ["Si", 0.3336, 0.0008, 0.0557], ["Si", 0.1668, 0.1668, 0.055], ["Si", 0.3322, 0.499, 0.0546], ["Si", 0.498, 0.8325, 0.0562], ["Si", 0.5003, 0.3336, 0.0551], ["Si", 0.6656, 0.6644, 0.0562], ["Si", 0.834, 0.0004, 0.0568], ["Si", 0.6656, 0.1667, 0.0557], ["Si", 0.8334, 0.5002, 0.0555], ["Si", 0.0002, 0.8334, 0.0556], ["Si", 0.9987, 0.3334, 0.0549], ["C", 0.1667, 0.5, 0.0695], ["C", 0.3333, 0.8333, 0.0695], ["C", 0.1667, 1.0, 0.0695], ["C", 0.3333, 0.3333, 0.0695], ["C", 0.5, 0.6667, 0.0695], ["C", 0.5, 0.1667, 0.0695], ["C", 0.6667, 0.5, 0.0695], ["C", 0.8333, 0.8333, 0.0695], ["C", 0.6667, 1.0, 0.0695], ["C", 0.8333, 0.3333, 0.0695], ["C", 0.0, 0.6667, 0.0695], ["C", 0.0, 0.1667, 0.0695], ["Si", 0.1667, 0.5, 0.1113], ["Si", 0.3333, 0.8333, 0.1113], ["Si", 0.1667, 1.0, 0.1113], ["Si", 0.3333, 0.3333, 0.1113], ["Si", 0.5, 0.6667, 0.1113], ["Si", 0.5, 0.1667, 0.1113], ["Si", 0.6667, 0.5, 0.1113], ["Si", 0.8333, 0.8333, 0.1113], ["Si", 0.6667, 1.0, 0.1113], ["Si", 0.8333, 0.3333, 0.1113], ["Si", 0.0, 0.6667, 0.1113], ["Si", 0.0, 0.1667, 0.1113], ["C", 0.1667, 0.6667, 0.1253], ["C", 0.3333, 0.0, 0.1253], ["C", 0.1667, 0.1667, 0.1253], ["C", 0.3333, 0.5, 0.1253], ["C", 0.5, 0.8333, 0.1253], ["C", 0.5, 0.3333, 0.1253], ["C", 0.6667, 0.6667, 0.1253], ["C", 0.8333, 0.0, 0.1253], ["C", 0.6667, 0.1667, 0.1253], ["C", 0.8333, 0.5, 0.1253], ["C", 0.0, 0.8333, 0.1253], ["C", 0.0, 0.3333, 0.1253], ["Si", 0.1667, 0.6667, 0.167], ["Si", 0.3333, 0.0, 0.167], ["Si", 0.1667, 0.1667, 0.167], ["Si", 0.3333, 0.5, 0.167], ["Si", 0.5, 0.8333, 0.167], ["Si", 0.5, 0.3333, 0.167], ["Si", 0.6667, 0.6667, 0.167], ["Si", 0.8333, 0.0, 0.167], ["Si", 0.6667, 0.1667, 0.167], ["Si", 0.8333, 0.5, 0.167], ["Si", 0.0, 0.8333, 0.167], ["Si", 0.0, 0.3333, 0.167], ["C", 1.0, 0.5, 0.1808], ["C", 0.1667, 0.8333, 0.1808], ["C", 0.0, 0.0, 0.1808], ["C", 0.1667, 0.3333, 0.1808], ["C", 0.3333, 0.6667, 0.1808], ["C", 0.3333, 0.1667, 0.1808], ["C", 0.5, 0.5, 0.1808], ["C", 0.6667, 0.8333, 0.1808], ["C", 0.5, 1.0, 0.1808], ["C", 0.6667, 0.3333, 0.1808], ["C", 0.8333, 0.6667, 0.1808], ["C", 0.8333, 0.1667, 0.1808], ["Si", 1.0, 0.5, 0.2227], ["Si", 0.1667, 0.8333, 0.2227], ["Si", 0.0, 0.0, 0.2227], ["Si", 0.1667, 0.3333, 0.2227], ["Si", 0.3333, 0.6667, 0.2227], ["Si", 0.3333, 0.1667, 0.2227], ["Si", 0.5, 0.5, 0.2227], ["Si", 0.6667, 0.8333, 0.2227], ["Si", 0.5, 1.0, 0.2227], ["Si", 0.6667, 0.3333, 0.2227], ["Si", 0.8333, 0.6667, 0.2227], ["Si", 0.8333, 0.1667, 0.2227], ["C", 0.1667, 0.6667, 0.2366], ["C", 0.3333, 0.0, 0.2366], ["C", 0.1667, 0.1667, 0.2366], ["C", 0.3333, 0.5, 0.2366], ["C", 0.5, 0.8333, 0.2366], ["C", 0.5, 0.3333, 0.2366], ["C", 0.6667, 0.6667, 0.2366], ["C", 0.8333, 0.0, 0.2366], ["C", 0.6667, 0.1667, 0.2366], ["C", 0.8333, 0.5, 0.2366], ["C", 0.0, 0.8333, 0.2366], ["C", 0.0, 0.3333, 0.2366], ["H", 0.1667, 0.6667, 0.2603], ["H", 0.3333, 0.0, 0.2603], ["H", 0.1667, 0.1667, 0.2603], ["H", 0.3333, 0.5, 0.2603], ["H", 0.5, 0.8333, 0.2603], ["H", 0.5, 0.3333, 0.2603], ["H", 0.6667, 0.6667, 0.2603], ["H", 0.8333, 0.0, 0.2603], ["H", 0.6667, 0.1667, 0.2603], ["H", 0.8333, 0.5, 0.2603], ["H", 0.0, 0.8333, 0.2603], ["H", 0.0, 0.3333, 0.2603], ["O", 0.6649, 0.8424, 0.6444], ["O", 0.1187, 0.498, 0.913], ["O", 0.3345, 0.6855, 0.643], ["Sm", 0.8098, 0.1474, 0.8585], ["Y", 0.7885, 0.7147, 0.9213], ["O", 0.6319, 0.79, 0.9127], ["O", 0.804, 0.8762, 0.7615], ["O", 0.6863, 0.4951, 0.9026], ["O", 0.7933, 0.7501, 0.8563], ["O", 0.4662, 0.6882, 0.7009], ["O", 0.4763, 0.1376, 0.7825], ["O", 0.2664, 0.2696, 0.8009], ["O", 0.0121, 0.8599, 0.8074], ["Sm", 0.2855, 0.3025, 0.8638], ["O", 0.5763, 0.284, 0.7054], ["O", 0.1453, 0.3288, 0.9618], ["O", 0.8557, 0.0958, 0.8123], ["O", 0.1989, 0.6395, 0.7661], ["Y", 0.4896, 0.4678, 0.8006], ["Sm", 0.3056, 0.5178, 0.6731], ["O", 0.507, 0.4558, 0.8486], ["Y", 0.9976, 0.6392, 0.6699], ["Y", 0.4796, 0.332, 0.6681], ["O", 0.8512, 0.1771, 0.6441], ["O", 0.5888, 0.9265, 0.8583], ["Sm", 0.3243, 0.4857, 0.931], ["O", 0.823, 0.1675, 0.9057], ["O", 0.5532, 0.9066, 0.7568], ["Sm", 0.5298, 0.2988, 0.9295], ["Y", 0.9735, 0.8477, 0.7407], ["Y", 0.6301, 0.9983, 0.9276], ["Sm", 0.7077, 0.2701, 0.7972], ["Sm", 0.9479, 0.3232, 0.9394], ["Sm", 0.2203, 0.9983, 0.6765], ["O", 0.5689, 0.7032, 0.801], ["O", 0.4765, 0.4639, 0.7505], ["O", 0.2528, 0.0699, 0.8533], ["O", 0.3606, 0.9461, 0.7004], ["O", 0.1873, 0.043, 0.7521], ["O", 0.2409, 0.7876, 0.8847], ["O", 0.0208, 0.8261, 0.6946], ["Y", 0.5083, 0.0759, 0.7361], ["O", 0.8265, 0.6718, 0.9643], ["O", 0.4944, 0.9806, 0.9642], ["Sm", 0.499, 0.8817, 0.6751], ["O", 0.5145, 0.0292, 0.6417], ["O", 0.6966, 0.4677, 0.8005], ["O", 0.3012, 0.2669, 0.9108], ["Sm", 0.8141, 0.8197, 0.6753], ["O", 0.1663, 0.8298, 0.6423], ["Sm", 0.3821, 0.7569, 0.7946], ["Y", 0.8067, 0.8679, 0.8094], ["O", 0.4871, 0.509, 0.6437], ["O", 0.0222, 0.8458, 0.9078], ["O", 0.0679, 0.3004, 0.8555], ["Y", 0.0189, 0.4554, 0.7415], ["O", 0.3461, 0.17, 0.964], ["Y", 0.0317, 0.1903, 0.674], ["O", 0.1775, 0.3406, 0.6407], ["O", 0.6618, 0.3417, 0.6423], ["O", 0.2631, 0.2361, 0.6934], ["Y", 0.0549, 0.8319, 0.8599], ["O", 0.8018, 0.1282, 0.9651], ["O", 0.6818, 0.3259, 0.9636], ["O", 0.8793, 0.4698, 0.7031], ["O", 0.1115, 0.3993, 0.7009], ["O", 0.9502, 0.4159, 0.7948], ["O", 0.9887, 0.4797, 0.6411], ["Y", 0.1644, 0.7066, 0.9324], ["O", 0.1688, 0.8614, 0.964], ["O", 0.9174, 0.0135, 0.7068], ["O", 0.3214, 0.6626, 0.9611], ["Sm", 0.0793, 0.3163, 0.8057], ["O", 0.6931, 0.2572, 0.8467], ["Y", 0.245, 0.2641, 0.7418], ["Sm", 0.7534, 0.2667, 0.6767], ["O", 0.269, 0.85, 0.8188], ["O", 0.0026, 0.5245, 0.9639], ["Sm", 0.1591, 0.0444, 0.9351], ["Sm", 0.5771, 0.7091, 0.7421], ["Y", 0.5628, 0.7072, 0.8669], ["O", 0.333, 0.1586, 0.6405], ["O", 0.3539, 0.5393, 0.8837], ["Sm", 0.4178, 0.9907, 0.8648], ["O", 0.0051, 0.0023, 0.6445], ["O", 0.9779, 0.6031, 0.8487], ["O", 0.4944, 0.4895, 0.9611], ["O", 0.264, 0.5518, 0.8219], ["Sm", 0.253, 0.0475, 0.8002], ["Y", 0.0332, 0.6493, 0.7983], ["Y", 0.7142, 0.4737, 0.7356], ["O", 0.7563, 0.2583, 0.7496], ["Sm", 0.8122, 0.074, 0.7429], ["O", 0.0462, 0.2614, 0.7561], ["Y", 0.1629, 0.5528, 0.8647], ["Y", 0.7283, 0.486, 0.8549], ["O", 0.503, 0.0991, 0.9063], ["O", 0.8394, 0.6696, 0.6435], ["O", 0.6755, 0.0639, 0.7024], ["O", 0.9869, 0.9994, 0.9638], ["O", 0.9308, 0.6301, 0.7549], ["O", 0.735, 0.6742, 0.7158]]}, "structure_after_r2scan": {"lattice_angstrom": [[9.228, 5.328, 0.0], [-9.228, 5.328, 0.0], [0.0, 0.0, 45.233]], "sites_fractional": [["Si", 0.9958, 0.4917, 0.6046], ["Si", 0.1692, 0.8347, 0.6053], ["Si", 0.0014, 0.9986, 0.6064], ["Si", 0.1685, 0.3334, 0.604], ["Si", 0.3314, 0.6698, 0.6064], ["Si", 0.333, 0.1659, 0.6043], ["Si", 0.4991, 0.5043, 0.6063], ["Si", 0.667, 0.8355, 0.6065], ["Si", 0.502, 0.007, 0.6058], ["Si", 0.6676, 0.3349, 0.6051], ["Si", 0.8365, 0.665, 0.6059], ["Si", 0.8371, 0.1661, 0.6062], ["C", 0.1639, 0.6646, 0.5923], ["C", 0.334, 0.0006, 0.5911], ["C", 0.1662, 0.1651, 0.5915], ["C", 0.3343, 0.5039, 0.592], ["C", 0.5, 0.8359, 0.5928], ["C", 0.5001, 0.3361, 0.5922], ["C", 0.6687, 0.668, 0.5931], ["C", 0.8347, 0.9992, 0.5924], ["C", 0.671, 0.1697, 0.5921], ["C", 0.8332, 0.4995, 0.5913], ["C", 0.0012, 0.8333, 0.5922], ["C", 0.0009, 0.3304, 0.5908], ["Si", 0.1661, 0.6661, 0.5504], ["Si", 0.3332, 0.9998, 0.5499], ["Si", 0.166, 0.1657, 0.55], ["Si", 0.3337, 0.5011, 0.5502], ["Si", 0.4999, 0.8337, 0.5507], ["Si", 0.5001, 0.3341, 0.5503], ["Si", 0.6671, 0.6668, 0.5507], ["Si", 0.8337, 0.9999, 0.5506], ["Si", 0.6678, 0.1672, 0.5504], ["Si", 0.8332, 0.4999, 0.55], ["Si", 0.0001, 0.8334, 0.5504], ["Si", 0.9997, 0.3324, 0.5498], ["C", 0.1667, 0.5, 0.5364], ["C", 0.3333, 0.8333, 0.5364], ["C", 0.1667, 1.0, 0.5364], ["C", 0.3333, 0.3333, 0.5364], ["C", 0.5, 0.6667, 0.5364], ["C", 0.5, 0.1667, 0.5364], ["C", 0.6667, 0.5, 0.5364], ["C", 0.8333, 0.8333, 0.5364], ["C", 0.6667, 1.0, 0.5364], ["C", 0.8333, 0.3333, 0.5364], ["C", 0.0, 0.6667, 0.5364], ["C", 0.0, 0.1667, 0.5364], ["Si", 0.1667, 0.5, 0.4945], ["Si", 0.3333, 0.8333, 0.4945], ["Si", 0.1667, 1.0, 0.4945], ["Si", 0.3333, 0.3333, 0.4945], ["Si", 0.5, 0.6667, 0.4945], ["Si", 0.5, 0.1667, 0.4945], ["Si", 0.6667, 0.5, 0.4945], ["Si", 0.8333, 0.8333, 0.4945], ["Si", 0.6667, 1.0, 0.4945], ["Si", 0.8333, 0.3333, 0.4945], ["Si", 0.0, 0.6667, 0.4945], ["Si", 0.0, 0.1667, 0.4945], ["C", 0.1667, 0.6667, 0.4806], ["C", 0.3333, 0.0, 0.4806], ["C", 0.1667, 0.1667, 0.4806], ["C", 0.3333, 0.5, 0.4806], ["C", 0.5, 0.8333, 0.4806], ["C", 0.5, 0.3333, 0.4806], ["C", 0.6667, 0.6667, 0.4806], ["C", 0.8333, 0.0, 0.4806], ["C", 0.6667, 0.1667, 0.4806], ["C", 0.8333, 0.5, 0.4806], ["C", 0.0, 0.8333, 0.4806], ["C", 0.0, 0.3333, 0.4806], ["Si", 0.1667, 0.6667, 0.4388], ["Si", 0.3333, 0.0, 0.4388], ["Si", 0.1667, 0.1667, 0.4388], ["Si", 0.3333, 0.5, 0.4388], ["Si", 0.5, 0.8333, 0.4388], ["Si", 0.5, 0.3333, 0.4388], ["Si", 0.6667, 0.6667, 0.4388], ["Si", 0.8333, 0.0, 0.4388], ["Si", 0.6667, 0.1667, 0.4388], ["Si", 0.8333, 0.5, 0.4388], ["Si", 0.0, 0.8333, 0.4388], ["Si", 0.0, 0.3333, 0.4388], ["C", 1.0, 0.5, 0.4251], ["C", 0.1667, 0.8333, 0.4251], ["C", 0.0, 0.0, 0.4251], ["C", 0.1667, 0.3333, 0.4251], ["C", 0.3333, 0.6667, 0.4251], ["C", 0.3333, 0.1667, 0.4251], ["C", 0.5, 0.5, 0.4251], ["C", 0.6667, 0.8333, 0.4251], ["C", 0.5, 1.0, 0.4251], ["C", 0.6667, 0.3333, 0.4251], ["C", 0.8333, 0.6667, 0.4251], ["C", 0.8333, 0.1667, 0.4251], ["Si", 1.0, 0.5, 0.3832], ["Si", 0.1667, 0.8333, 0.3832], ["Si", 0.0, 0.0, 0.3832], ["Si", 0.1667, 0.3333, 0.3832], ["Si", 0.3333, 0.6667, 0.3832], ["Si", 0.3333, 0.1667, 0.3832], ["Si", 0.5, 0.5, 0.3832], ["Si", 0.6667, 0.8333, 0.3832], ["Si", 0.5, 1.0, 0.3832], ["Si", 0.6667, 0.3333, 0.3832], ["Si", 0.8333, 0.6667, 0.3832], ["Si", 0.8333, 0.1667, 0.3832], ["C", 0.1667, 0.6667, 0.3692], ["C", 0.3333, 0.0, 0.3692], ["C", 0.1667, 0.1667, 0.3692], ["C", 0.3333, 0.5, 0.3692], ["C", 0.5, 0.8333, 0.3692], ["C", 0.5, 0.3333, 0.3692], ["C", 0.6667, 0.6667, 0.3692], ["C", 0.8333, 0.0, 0.3692], ["C", 0.6667, 0.1667, 0.3692], ["C", 0.8333, 0.5, 0.3692], ["C", 0.0, 0.8333, 0.3692], ["C", 0.0, 0.3333, 0.3692], ["H", 0.1667, 0.6667, 0.3456], ["H", 0.3333, 0.0, 0.3456], ["H", 0.1667, 0.1667, 0.3456], ["H", 0.3333, 0.5, 0.3456], ["H", 0.5, 0.8333, 0.3456], ["H", 0.5, 0.3333, 0.3456], ["H", 0.6667, 0.6667, 0.3456], ["H", 0.8333, 0.0, 0.3456], ["H", 0.6667, 0.1667, 0.3456], ["H", 0.8333, 0.5, 0.3456], ["H", 0.0, 0.8333, 0.3456], ["H", 0.0, 0.3333, 0.3456], ["Si", 0.9998, 0.5074, 0.9999], ["Si", 0.1676, 0.8399, 0.0002], ["Si", 0.9962, 0.9967, 0.0001], ["Si", 0.1615, 0.3289, 0.9984], ["Si", 0.3298, 0.6655, 0.9978], ["Si", 0.3372, 0.1672, 0.0004], ["Si", 0.5001, 0.4955, 0.9979], ["Si", 0.6652, 0.8306, 0.0086], ["Si", 0.4975, 0.0002, 0.9997], ["Si", 0.6732, 0.3322, 0.9997], ["Si", 0.835, 0.6671, 0.9997], ["Si", 0.8207, 0.1546, 0.0013], ["C", 0.1687, 0.6706, 0.0135], ["C", 0.3339, 0.0009, 0.0148], ["C", 0.1658, 0.1656, 0.0131], ["C", 0.3316, 0.498, 0.0117], ["C", 0.4972, 0.8306, 0.0134], ["C", 0.5041, 0.3342, 0.0134], ["C", 0.6645, 0.663, 0.0135], ["C", 0.8323, 0.9967, 0.0158], ["C", 0.6627, 0.1634, 0.0151], ["C", 0.8335, 0.5015, 0.0144], ["C", 0.9989, 0.8332, 0.0143], ["C", 0.9942, 0.3308, 0.012], ["Si", 0.1669, 0.6673, 0.0552], ["Si", 0.3336, 0.0006, 0.0558], ["Si", 0.1668, 0.1665, 0.0551], ["Si", 0.3325, 0.499, 0.0545], ["Si", 0.4986, 0.8326, 0.0562], ["Si", 0.5007, 0.3333, 0.0551], ["Si", 0.6661, 0.6651, 0.0563], ["Si", 0.8339, 0.9999, 0.0572], ["Si", 0.6655, 0.1666, 0.0559], ["Si", 0.8337, 0.5003, 0.0556], ["Si", 0.0004, 0.8332, 0.0556], ["Si", 0.9986, 0.3332, 0.0548], ["C", 0.1667, 0.5, 0.0695], ["C", 0.3333, 0.8333, 0.0695], ["C", 0.1667, 1.0, 0.0695], ["C", 0.3333, 0.3333, 0.0695], ["C", 0.5, 0.6667, 0.0695], ["C", 0.5, 0.1667, 0.0695], ["C", 0.6667, 0.5, 0.0695], ["C", 0.8333, 0.8333, 0.0695], ["C", 0.6667, 1.0, 0.0695], ["C", 0.8333, 0.3333, 0.0695], ["C", 0.0, 0.6667, 0.0695], ["C", 0.0, 0.1667, 0.0695], ["Si", 0.1667, 0.5, 0.1113], ["Si", 0.3333, 0.8333, 0.1113], ["Si", 0.1667, 1.0, 0.1113], ["Si", 0.3333, 0.3333, 0.1113], ["Si", 0.5, 0.6667, 0.1113], ["Si", 0.5, 0.1667, 0.1113], ["Si", 0.6667, 0.5, 0.1113], ["Si", 0.8333, 0.8333, 0.1113], ["Si", 0.6667, 1.0, 0.1113], ["Si", 0.8333, 0.3333, 0.1113], ["Si", 0.0, 0.6667, 0.1113], ["Si", 0.0, 0.1667, 0.1113], ["C", 0.1667, 0.6667, 0.1253], ["C", 0.3333, 0.0, 0.1253], ["C", 0.1667, 0.1667, 0.1253], ["C", 0.3333, 0.5, 0.1253], ["C", 0.5, 0.8333, 0.1253], ["C", 0.5, 0.3333, 0.1253], ["C", 0.6667, 0.6667, 0.1253], ["C", 0.8333, 0.0, 0.1253], ["C", 0.6667, 0.1667, 0.1253], ["C", 0.8333, 0.5, 0.1253], ["C", 0.0, 0.8333, 0.1253], ["C", 0.0, 0.3333, 0.1253], ["Si", 0.1667, 0.6667, 0.167], ["Si", 0.3333, 0.0, 0.167], ["Si", 0.1667, 0.1667, 0.167], ["Si", 0.3333, 0.5, 0.167], ["Si", 0.5, 0.8333, 0.167], ["Si", 0.5, 0.3333, 0.167], ["Si", 0.6667, 0.6667, 0.167], ["Si", 0.8333, 0.0, 0.167], ["Si", 0.6667, 0.1667, 0.167], ["Si", 0.8333, 0.5, 0.167], ["Si", 0.0, 0.8333, 0.167], ["Si", 0.0, 0.3333, 0.167], ["C", 1.0, 0.5, 0.1808], ["C", 0.1667, 0.8333, 0.1808], ["C", 0.0, 0.0, 0.1808], ["C", 0.1667, 0.3333, 0.1808], ["C", 0.3333, 0.6667, 0.1808], ["C", 0.3333, 0.1667, 0.1808], ["C", 0.5, 0.5, 0.1808], ["C", 0.6667, 0.8333, 0.1808], ["C", 0.5, 1.0, 0.1808], ["C", 0.6667, 0.3333, 0.1808], ["C", 0.8333, 0.6667, 0.1808], ["C", 0.8333, 0.1667, 0.1808], ["Si", 1.0, 0.5, 0.2227], ["Si", 0.1667, 0.8333, 0.2227], ["Si", 0.0, 0.0, 0.2227], ["Si", 0.1667, 0.3333, 0.2227], ["Si", 0.3333, 0.6667, 0.2227], ["Si", 0.3333, 0.1667, 0.2227], ["Si", 0.5, 0.5, 0.2227], ["Si", 0.6667, 0.8333, 0.2227], ["Si", 0.5, 1.0, 0.2227], ["Si", 0.6667, 0.3333, 0.2227], ["Si", 0.8333, 0.6667, 0.2227], ["Si", 0.8333, 0.1667, 0.2227], ["C", 0.1667, 0.6667, 0.2366], ["C", 0.3333, 0.0, 0.2366], ["C", 0.1667, 0.1667, 0.2366], ["C", 0.3333, 0.5, 0.2366], ["C", 0.5, 0.8333, 0.2366], ["C", 0.5, 0.3333, 0.2366], ["C", 0.6667, 0.6667, 0.2366], ["C", 0.8333, 0.0, 0.2366], ["C", 0.6667, 0.1667, 0.2366], ["C", 0.8333, 0.5, 0.2366], ["C", 0.0, 0.8333, 0.2366], ["C", 0.0, 0.3333, 0.2366], ["H", 0.1667, 0.6667, 0.2603], ["H", 0.3333, 0.0, 0.2603], ["H", 0.1667, 0.1667, 0.2603], ["H", 0.3333, 0.5, 0.2603], ["H", 0.5, 0.8333, 0.2603], ["H", 0.5, 0.3333, 0.2603], ["H", 0.6667, 0.6667, 0.2603], ["H", 0.8333, 0.0, 0.2603], ["H", 0.6667, 0.1667, 0.2603], ["H", 0.8333, 0.5, 0.2603], ["H", 0.0, 0.8333, 0.2603], ["H", 0.0, 0.3333, 0.2603], ["O", 0.6673, 0.8388, 0.6427], ["O", 0.1173, 0.4958, 0.9121], ["O", 0.3267, 0.6754, 0.6431], ["Sm", 0.8167, 0.1349, 0.8595], ["Y", 0.7865, 0.7004, 0.9214], ["O", 0.6236, 0.7708, 0.9125], ["O", 0.8205, 0.8733, 0.7623], ["O", 0.6975, 0.4855, 0.9025], ["O", 0.8021, 0.7471, 0.8572], ["O", 0.4795, 0.6799, 0.7002], ["O", 0.4806, 0.1079, 0.7827], ["O", 0.2828, 0.2652, 0.8001], ["O", 0.0133, 0.8506, 0.8084], ["Sm", 0.2903, 0.2992, 0.8635], ["O", 0.5758, 0.2766, 0.7057], ["O", 0.1492, 0.325, 0.9619], ["O", 0.8631, 0.0993, 0.8092], ["O", 0.2116, 0.6378, 0.7669], ["Y", 0.5041, 0.4613, 0.8009], ["Sm", 0.2978, 0.5025, 0.6744], ["O", 0.5207, 0.4578, 0.849], ["Y", 0.0216, 0.6422, 0.6683], ["Y", 0.4914, 0.3363, 0.6674], ["O", 0.8494, 0.1656, 0.6427], ["O", 0.5892, 0.9045, 0.8501], ["Sm", 0.3366, 0.4933, 0.9318], ["O", 0.8276, 0.1349, 0.9073], ["O", 0.5758, 0.9131, 0.7575], ["Sm", 0.5349, 0.2842, 0.9297], ["Y", 0.9796, 0.8379, 0.7392], ["Y", 0.6307, 0.9793, 0.9309], ["Sm", 0.717, 0.2484, 0.7976], ["Sm", 0.9455, 0.3156, 0.9401], ["Sm", 0.2329, 0.0027, 0.6779], ["O", 0.5836, 0.6944, 0.8003], ["O", 0.4901, 0.4531, 0.7513], ["O", 0.2532, 0.0595, 0.854], ["O", 0.3663, 0.9338, 0.7021], ["O", 0.1966, 0.0357, 0.7498], ["O", 0.2464, 0.7811, 0.885], ["O", 0.0282, 0.8177, 0.6937], ["Y", 0.5225, 0.0705, 0.7349], ["O", 0.8298, 0.6706, 0.9645], ["O", 0.4939, 0.988, 0.9645], ["Sm", 0.5104, 0.8788, 0.6736], ["O", 0.5048, 0.0264, 0.6413], ["O", 0.703, 0.4518, 0.8021], ["O", 0.31, 0.2643, 0.911], ["Sm", 0.8119, 0.8042, 0.6742], ["O", 0.1737, 0.8356, 0.6416], ["Sm", 0.4018, 0.7663, 0.796], ["Y", 0.8124, 0.8666, 0.8095], ["O", 0.491, 0.5083, 0.6431], ["O", 0.0229, 0.8224, 0.9088], ["O", 0.0696, 0.2959, 0.8558], ["Y", 0.0219, 0.4594, 0.741], ["O", 0.3464, 0.1683, 0.9646], ["Y", 0.026, 0.1778, 0.6721], ["O", 0.173, 0.3321, 0.6398], ["O", 0.6645, 0.3393, 0.6416], ["O", 0.2744, 0.2607, 0.6932], ["Y", 0.0595, 0.8225, 0.8601], ["O", 0.7963, 0.1156, 0.9664], ["O", 0.695, 0.326, 0.9643], ["O", 0.8852, 0.4891, 0.7029], ["O", 0.0703, 0.3847, 0.6964], ["O", 0.9598, 0.4154, 0.7931], ["O", 0.977, 0.4678, 0.6403], ["Y", 0.1559, 0.7032, 0.9322], ["O", 0.1707, 0.8601, 0.9643], ["O", 0.9346, 0.0066, 0.7068], ["O", 0.3255, 0.669, 0.9613], ["Sm", 0.0973, 0.323, 0.8046], ["O", 0.6958, 0.2473, 0.8488], ["Y", 0.2634, 0.2598, 0.7419], ["Sm", 0.7785, 0.2808, 0.6764], ["O", 0.2614, 0.8333, 0.8209], ["O", 0.0067, 0.5266, 0.9641], ["Sm", 0.1555, 0.0396, 0.9352], ["Sm", 0.5862, 0.704, 0.7432], ["Y", 0.5667, 0.6932, 0.8652], ["O", 0.3345, 0.1656, 0.6405], ["O", 0.3572, 0.5341, 0.8831], ["Sm", 0.4265, 0.9837, 0.8636], ["O", 0.0035, 0.9962, 0.6433], ["O", 0.9832, 0.5935, 0.8487], ["O", 0.5074, 0.4932, 0.9618], ["O", 0.283, 0.5485, 0.8233], ["Sm", 0.2551, 0.0363, 0.7996], ["Y", 0.04, 0.6449, 0.7987], ["Y", 0.7194, 0.4657, 0.736], ["O", 0.77, 0.2682, 0.7478], ["Sm", 0.8339, 0.0769, 0.7431], ["O", 0.0727, 0.2747, 0.7539], ["Y", 0.1704, 0.5523, 0.8652], ["Y", 0.7381, 0.4775, 0.8547], ["O", 0.5235, 0.0861, 0.9062], ["O", 0.8494, 0.6625, 0.6426], ["O", 0.6911, 0.0631, 0.7022], ["O", 0.9815, 0.996, 0.9645], ["O", 0.9394, 0.6252, 0.7558], ["O", 0.7459, 0.6697, 0.7173]]}, "definitions": "The barrier for holes is the channel's valence edge less the insulator's, and that for electrons is the insulator's conduction edge less the channel's. By our own rule, the glass's valence edge passes over one filled level for every 20 anions, which in oxides usually puts it 0.2 to 0.7 eV under the highest, and with nitrogen can put it further. Its conduction edge passes over up to as many empty levels that are spread over fewer than ten atoms.", "notes_on_the_results": {"caveats": ["Half or more of this design's stacks partly crystallised, so its mean barriers aren't those of a wholly amorphous insulator."]}, "run_times": ["r²SCAN and HSE06 on the channel's crystal in our DFT code (8 atoms): 8 s on 16 vCPUs (Intel Xeon).", "melt, quench and vibrations of the glass with PET-MAD, 6 runs (95 atoms): 977 to 1,296 s each on 4 vCPUs (AMD EPYC, Intel Xeon).", "r²SCAN relaxation of the glass in our DFT code, 6 runs (95 atoms): 99 to 874 s each on 16 vCPUs (AMD EPYC, Intel Xeon).", "levels of the glass in our DFT code, once with HSE06 and twice with dielectric-dependent PBE0, 6 runs (95 atoms): 330 to 660 s each on 16 vCPUs (Intel Xeon).", "melt and quench of the insulator on the channel with PET-MAD, 10 runs (270 atoms): 1,157 to 1,485 s each on 16 vCPUs (AMD EPYC).", "r²SCAN relaxation of the stack in our DFT code, 10 runs (366 atoms): 312 to 832 s each on 16 vCPUs (Intel Xeon)."]}